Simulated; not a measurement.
{"formula": "RuNbO4", "space_group": "I4_1md", "property": "magnetic ground state among collinear orders", "method": {"name": "r²SCAN", "program": "dft", "known_error": "On oxides and halides that come out as metals without a U in our tests, it told rightly whether a magnet has a net moment or is an antiferromagnet in 25 of 44, and gave moments to 32 of 38 that have no magnetic order. Its competing phases and elements may have used one too. Put on one zero, their energies agreed within 0.13 meV per atom in nine of ten, but about one magnetic run in fifty ended in another state."}, "notes": ["The moments are spins alone, and a site's is that within a sphere whose radius is about 0.4 of its atom's shortest bond. That holds only a third to three quarters of a 4d or 5d ion's spin.", "A label such as O1 counts that element's sites, in the structure's order.", "Without a U, r²SCAN can turn an insulating oxide or halide with moments into a metal.", "r²SCAN can give a metal moments that are too large, or that the real one lacks, and can choose the wrong order."], "caution": "Some of these results are doubtful; see the notes after them.", "structure": {"cell": {"a": 6.793, "c": 5.811}, "sites": [["Ru", "4a", 0, 0, 0], ["Nb", "4a", 0, 0, 0.4724], ["O", "8b", 0, 0.2008, 0.7389], ["O", "8b", 0, 0.2126, 0.2523]], "relaxed_in": "r²SCAN", "starting_structure": "a calculated one from the Alexandria database"}, "values": {"magnetic_order": "ferromagnetic", "kind_of_order_is_decided_in_this_method": true, "net_moment_μB_per_formula_unit": 1.0, "magnetisation_T": 0.17, "site_moments_μB": {"Ru": 0.59, "O1": 0.03, "O2": 0.06}, "spin_polarisation_at_fermi_level_percent": -100, "whole_band_gap_of_the_insulating_spin_eV": 1.51, "list_of_orders": [{"order": "parallel spins", "energy_meV_per_magnetic_atom": 0}, {"order": "spins opposed in 1/4 of the Ru–Ru pairs at 3.69 Å and half at 6.79 Å", "energy_meV_per_magnetic_atom": 5.4}, {"order": "spins opposed in 1/4 of the Ru–Ru pairs at 3.69 Å and none at 6.79 Å", "energy_meV_per_magnetic_atom": 6.5}, {"order": "spins opposed in half of the Ru–Ru pairs at 3.69 Å and half at 6.79 Å", "energy_meV_per_magnetic_atom": 9.1}, {"order": "spins opposed in all of the Ru–Ru pairs at 3.69 Å and none at 6.79 Å (0.5 μB on Ru)", "energy_meV_per_magnetic_atom": 21}]}, "ground_state": {"method": "r²SCAN", "program": "dft", "energy_above_hull_meV_per_atom": 18}, "notes_on_the_results": {"notes": ["By their coarse meshes of k-points, the list's energies can be several meV off.", "The polarisation is averaged over about 0.1 eV, and is negative since it favours the minority spin.", "This is the lowest state found from 13 collinear starts. The list's distances and energies, per Ru, are from rougher runs with fewer k-points, on the structure relaxed from parallel spins. With the two compared states relaxed and with the full k-points, the best other state lies 4.2 meV per Ru higher. The list leaves out further states, from +9.9 up.", "It is a half-metal, with its gap in the majority spin.", "The ground state leaves out spin–orbit coupling, which is strong on Ru, and can change or remove the moments, and with them the order and any gap."]}}